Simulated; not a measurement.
{"material": "amorphous SiO₂/largely crystalline HfO₂ with an oxide layer of 75% Cs and 25% Ga", "family": "dipole layers between amorphous silica and largely crystalline hafnia", "design": {"dopant": "Ga", "codopant": "Cs", "share": 75}, "added_cations_1e14_per_cm2": {"Cs": 5.44, "Ga": 1.81}, "method": "Learned potentials made this structure. NEP89 quenched the two films, and PET-MAD relaxed them, and then, with every mass set to 25 u, melted the middle of the stack at 5000 K, held it at 3200 K for 4.5 ps, cooled it to 1400 K in 9 ps and then to 100 K, and relaxed it. r²SCAN at 500 eV (PAW, Γ point, dipole correction) then relaxed it for up to 12 steps, towards 0.12 eV/Å. Atoms tagged 0 stayed where the potentials put them, and those tagged 2 moved as one body. The undoped stacks' and crystalline oxides' values were calculated beforehand in the DFT code, with the same PAW files. A threshold shift is the vacuum step of a blank, which is the same stack with a layer of HfO₂, less this stack's.", "check_against_measurements": "This method missed its check: for six elements, differences between mean shifts were 0.32 V off, where 0.25 was allowed and predicting no change gives 0.44. That supports a large change's direction, and not its size. The other quantities are unchecked. No measured shift was compared for Cs. No measured shift was compared for Ga.", "limits": "There is no silicon channel, gate metal or fixed charge, and the layer was put at the interface by hand. The potentials have no explicit long-range electrostatics. PET-MAD's energies favour large dipoles more than r²SCAN's do, so it probably exaggerates differences between layers. The slab's free faces can set its gap. The melt's height is fixed by an assumed volume for each oxide, which the added thickness mostly repeats.", "note": "This is one small glass. Its step scatters from glass to glass by 0.6 to 1.2 V, depending on the layer, so only the mean of many is a prediction. A state's shares are as the DFT code divides it among the atoms, and another division would give other shares.", "zero_of_the_shifts": "The blank only adds HfO₂ to HfO₂, which should shift nothing, yet its vacuum step lies 0.26 ± 0.05 V from that of the stack with no layer, for an unknown cause. So the zero of these shifts is unsure by about that much, and those from the blank were mostly more negative than the measured ones.", "threshold_shift_of_all_cells_V": {"mean": -1.679, "standard_error": 0.126, "cells": 123, "mean_from_the_stack_with_no_layer": -1.419}, "r2SCAN": {"vacuum_step_hafnia_less_silica_eV": -1.149, "slab_gap_eV": 3.477, "highest_filled_state_shares": {"Si": 0.0, "O": 0.91, "Hf": 0.04, "Cs": 0.04, "Ga": 0.0}, "lowest_empty_state_shares": {"Si": 0.0, "O": 0.41, "Hf": 0.59, "Cs": 0.0, "Ga": 0.0}, "threshold_shift_V": -0.117, "largest_force_left_eV_per_angstrom": 0.089, "dopants": {"Cs": {"effective_coordination_number": 6.72, "oxygen_bond_angstrom": 3.14, "share_of_its_oxygens_on_Si": 0.53, "share_of_its_oxygens_on_Hf": 0.57}, "Ga": {"effective_coordination_number": 3.98, "oxygen_bond_angstrom": 1.854, "share_of_its_oxygens_on_Si": 0.5, "share_of_its_oxygens_on_Hf": 0.5}}, "Si_O_Si_bridges": 44, "oxygens_on_one_Si": 8, "O_O_bonds": 0}, "structure_from_the_learned_potentials": {"cell_angstrom": [10.5, 10.5, 30.0], "elements": "Si O Si O O O O O O Si O O Si O O O Si O O O Si O O O Si O O O O O Si O Si Si Si Si Si Si O O O O O Si Si O O O Si O O Si O Si Si O O Si O Si O O O O Si O O O O O Si O O O O Hf O O O O Hf O O Hf O Hf Hf O O O O O Hf O Hf O Hf O Hf Hf Hf O Hf O Hf O Hf O Hf O O Hf O O Hf O Hf O O O O O O Hf Hf Hf Hf O O O O Hf O O O O O O O O O Hf O O Cs O Cs Cs O Ga O O Cs O O Cs Cs Ga", "tags": "11010110011110111000000011111010111100011100100100101001100110111001000112222112122212121111211211121212221122211211221112111221122222221111221211111111111111", "positions_angstrom": [[8.409, 5.19, 16.219], [9.732, 3.123, 11.931], [9.562, 9.841, 6.532], [0.388, 8.057, 11.826], [8.583, 8.67, 5.924], [9.936, 4.697, 16.126], [3.971, 1.64, 12.175], [3.155, 3.699, 8.087], [9.185, 4.072, 5.827], [4.987, 5.813, 10.929], [2.824, 0.931, 9.899], [1.382, 0.326, 12.004], [7.47, 7.47, 9.76], [2.905, 9.26, 7.82], [4.233, 9.244, 10.167], [5.547, 3.157, 9.907], [2.948, 9.847, 9.343], [1.441, 1.63, 7.523], [7.373, 2.01, 6.007], [2.531, 6.176, 7.537], [7.741, 3.559, 6.458], [5.068, 5.57, 7.817], [2.299, 7.861, 5.596], [6.284, 1.317, 8.278], [2.515, 1.464, 11.462], [0.942, 3.043, 9.714], [8.996, 6.898, 10.197], [4.997, 4.643, 12.054], [6.986, 7.162, 12.947], [8.574, 0.166, 7.549], [7.076, 8.771, 12.456], [7.752, 3.458, 8.114], [4.305, 8.665, 11.702], [6.835, 2.597, 9.143], [7.961, 5.888, 13.136], [8.086, 3.173, 11.72], [7.122, 0.737, 7.022], [2.515, 6.272, 5.919], [0.587, 4.054, 7.542], [2.844, 8.869, 12.407], [8.039, 9.618, 13.341], [3.701, 5.556, 9.935], [2.121, 0.061, 5.619], [1.067, 1.28, 5.954], [10.092, 6.67, 11.396], [4.037, 5.784, 5.442], [10.129, 0.573, 5.619], [1.629, 9.152, 9.981], [3.575, 5.255, 8.371], [0.416, 9.106, 7.044], [0.512, 5.318, 11.095], [7.108, 8.424, 6.623], [7.838, 5.39, 14.653], [5.492, 5.781, 6.256], [1.964, 9.177, 6.494], [7.265, 8.699, 10.81], [5.488, 9.308, 12.604], [1.657, 3.068, 8.259], [7.347, 8.009, 8.182], [0.574, 3.671, 11.152], [6.342, 6.317, 10.11], [6.373, 9.893, 6.463], [4.492, 7.087, 11.784], [1.802, 2.903, 11.948], [1.484, 9.214, 11.579], [0.985, 2.749, 5.245], [1.237, 5.369, 5.371], [7.982, 2.426, 10.291], [6.233, 7.219, 5.99], [6.572, 4.59, 5.93], [0.334, 4.105, 5.942], [9.481, 6.383, 12.876], [2.57, 4.275, 19.062], [2.289, 8.134, 22.935], [0.526, 3.201, 24.75], [4.038, 7.02, 23.222], [5.783, 5.614, 22.736], [9.469, 0.394, 19.756], [3.465, 2.42, 20.873], [7.542, 0.394, 24.687], [7.485, 7.761, 18.56], [4.034, 3.205, 24.748], [0.532, 0.392, 24.693], [4.031, 1.77, 23.223], [2.128, 2.802, 16.892], [0.538, 7.018, 23.228], [5.763, 5.666, 20.445], [7.529, 3.203, 24.746], [7.537, 1.653, 21.121], [7.685, 6.612, 20.807], [5.721, 6.869, 18.886], [0.063, 0.181, 16.863], [9.28, 4.353, 24.323], [5.049, 2.964, 17.103], [1.024, 4.595, 17.447], [2.276, 0.357, 22.738], [9.73, 9.074, 20.76], [10.486, 2.682, 18.574], [6.057, 0.267, 20.562], [2.28, 4.352, 24.323], [9.579, 5.577, 20.417], [5.781, 2.885, 22.928], [9.532, 2.362, 20.3], [4.03, 5.644, 24.689], [0.528, 1.767, 23.221], [4.044, 8.453, 24.75], [6.763, 3.021, 18.295], [0.725, 1.682, 21.198], [5.783, 4.354, 24.317], [7.537, 8.453, 24.748], [5.788, 8.137, 22.926], [2.464, 4.254, 21.021], [7.917, 1.527, 17.695], [9.281, 5.613, 22.742], [3.78, 2.655, 18.538], [3.891, 5.958, 21.046], [9.291, 9.606, 24.319], [9.291, 8.135, 22.935], [8.16, 6.582, 17.025], [8.296, 3.978, 19.789], [1.087, 9.508, 20.563], [0.542, 8.45, 24.755], [7.378, 4.147, 16.828], [2.4, 0.452, 20.623], [8.897, 10.376, 17.92], [7.533, 1.769, 23.217], [5.79, 9.602, 24.318], [2.535, 0.941, 18.661], [0.15, 7.176, 21.157], [5.785, 0.36, 22.736], [7.529, 5.646, 24.695], [7.537, 7.02, 23.222], [4.034, 0.394, 24.691], [2.279, 2.881, 22.938], [9.286, 0.36, 22.732], [2.274, 5.609, 22.74], [0.442, 4.206, 21.013], [7.383, 9.218, 17.246], [7.275, 9.302, 20.086], [4.166, 10.07, 20.752], [0.532, 5.642, 24.7], [2.289, 9.603, 24.323], [9.43, 8.424, 18.916], [9.28, 2.888, 22.93], [6.023, 0.754, 15.093], [6.93, 2.437, 12.612], [9.778, 1.242, 14.2], [2.598, 7.641, 18.884], [7.768, 4.756, 11.979], [1.058, 1.501, 17.644], [5.398, 3.988, 19.563], [0.014, 5.751, 18.736], [5.274, 6.932, 15.67], [2.128, 5.812, 16.502], [5.481, 1.4, 19.061], [3.355, 3.919, 14.561], [0.171, 7.746, 15.388], [5.296, 2.858, 11.703]]}, "structure_after_r2SCAN": {"cell_angstrom": [10.5, 10.5, 30.0], "elements": "Si O Si O O O O O O Si O O Si O O O Si O O O Si O O O Si O O O O O Si O Si Si Si Si Si Si O O O O O Si Si O O O Si O O Si O Si Si O O Si O Si O O O O Si O O O O O Si O O O O Hf O O O O Hf O O Hf O Hf Hf O O O O O Hf O Hf O Hf O Hf Hf Hf O Hf O Hf O Hf O Hf O O Hf O O Hf O Hf O O O O O O Hf Hf Hf Hf O O O O Hf O O O O O O O O O Hf O O Cs O Cs Cs O Ga O O Cs O O Cs Cs Ga", "tags": "11010110011110111000000011111010111100011100100100101001100110111001000112222112122212121111211211121212221122211211221112111221122222221111221211111111111111", "positions_angstrom": [[7.983, 4.598, 16.009], [9.733, 3.045, 11.903], [9.562, 9.841, 6.532], [0.359, 7.988, 11.851], [8.583, 8.67, 5.924], [9.531, 4.171, 15.917], [3.978, 1.587, 12.139], [3.155, 3.699, 8.087], [9.185, 4.072, 5.827], [4.974, 5.774, 10.928], [2.798, 0.883, 9.89], [1.376, 0.277, 12.0], [7.457, 7.444, 9.75], [2.905, 9.26, 7.82], [4.208, 9.184, 10.159], [5.584, 3.166, 9.914], [2.92, 9.803, 9.354], [1.441, 1.63, 7.523], [7.373, 2.01, 6.007], [2.531, 6.176, 7.537], [7.741, 3.559, 6.458], [5.068, 5.57, 7.817], [2.299, 7.861, 5.596], [6.284, 1.317, 8.278], [2.508, 1.409, 11.458], [0.935, 3.024, 9.701], [8.974, 6.854, 10.192], [5.003, 4.608, 12.056], [6.944, 7.059, 12.829], [8.574, 0.166, 7.549], [7.058, 8.684, 12.419], [7.752, 3.458, 8.114], [4.272, 8.605, 11.687], [6.849, 2.577, 9.139], [7.861, 5.742, 13.016], [8.097, 3.074, 11.658], [7.122, 0.737, 7.022], [2.515, 6.272, 5.919], [0.587, 4.054, 7.542], [2.825, 8.822, 12.409], [8.016, 9.489, 13.342], [3.686, 5.521, 9.937], [2.121, 0.061, 5.619], [1.067, 1.28, 5.954], [10.059, 6.606, 11.404], [4.037, 5.784, 5.442], [10.129, 0.573, 5.619], [1.612, 9.09, 9.996], [3.575, 5.255, 8.371], [0.416, 9.106, 7.044], [0.497, 5.268, 11.104], [7.108, 8.424, 6.623], [7.569, 5.154, 14.477], [5.492, 5.781, 6.256], [1.964, 9.177, 6.494], [7.263, 8.684, 10.78], [5.474, 9.221, 12.577], [1.657, 3.068, 8.259], [7.347, 8.009, 8.182], [0.572, 3.623, 11.151], [6.306, 6.314, 10.092], [6.373, 9.893, 6.463], [4.438, 7.028, 11.789], [1.806, 2.852, 11.925], [1.45, 9.156, 11.596], [0.985, 2.749, 5.245], [1.237, 5.369, 5.371], [8.006, 2.299, 10.244], [6.233, 7.219, 5.99], [6.572, 4.59, 5.93], [0.334, 4.105, 5.942], [9.394, 6.263, 12.852], [2.104, 3.701, 18.854], [1.811, 7.549, 22.703], [0.048, 2.616, 24.518], [3.56, 6.435, 22.99], [5.305, 5.029, 22.504], [9.038, -0.208, 19.564], [2.998, 1.863, 20.645], [7.064, -0.191, 24.455], [6.97, 7.182, 18.396], [3.556, 2.62, 24.517], [0.054, -0.193, 24.461], [3.553, 1.184, 22.992], [1.67, 2.25, 16.627], [0.06, 6.433, 22.997], [5.264, 5.116, 20.233], [7.051, 2.618, 24.514], [7.069, 1.1, 20.891], [7.206, 6.052, 20.553], [5.186, 6.349, 18.708], [-0.4, -0.386, 16.708], [8.802, 3.768, 24.092], [4.598, 2.5, 16.883], [0.611, 4.044, 17.231], [1.798, -0.228, 22.507], [9.314, 8.497, 20.562], [10.055, 2.12, 18.344], [5.572, -0.248, 20.315], [1.801, 3.767, 24.092], [9.118, 5.008, 20.16], [5.303, 2.3, 22.697], [9.049, 1.774, 20.034], [3.552, 5.059, 24.458], [0.049, 1.182, 22.99], [3.566, 7.868, 24.518], [6.343, 2.533, 18.043], [0.253, 1.117, 20.958], [5.304, 3.769, 24.086], [7.059, 7.868, 24.516], [5.31, 7.552, 22.695], [1.951, 3.667, 20.806], [7.479, 0.957, 17.693], [8.802, 5.028, 22.511], [3.352, 2.12, 18.314], [3.402, 5.384, 20.824], [8.812, 9.02, 24.088], [8.813, 7.55, 22.703], [7.611, 5.817, 17.023], [7.832, 3.418, 19.476], [0.665, 8.912, 20.312], [0.064, 7.865, 24.524], [7.026, 3.362, 16.346], [1.926, -0.103, 20.384], [8.424, 9.771, 17.741], [7.055, 1.184, 22.986], [5.312, 9.017, 24.087], [2.108, 0.38, 18.418], [-0.313, 6.589, 20.934], [5.307, -0.224, 22.504], [7.05, 5.061, 24.464], [7.059, 6.435, 22.991], [3.556, -0.191, 24.46], [1.801, 2.296, 22.706], [8.808, -0.225, 22.5], [1.796, 5.024, 22.508], [-0.063, 3.622, 20.784], [6.958, 8.586, 16.994], [6.749, 8.789, 19.797], [3.698, 9.544, 20.506], [0.054, 5.057, 24.469], [1.811, 9.018, 24.092], [8.932, 7.843, 18.734], [8.802, 2.302, 22.698], [5.877, 0.63, 14.869], [6.942, 2.369, 12.567], [9.7, 1.152, 14.197], [2.231, 7.089, 18.654], [7.752, 4.663, 11.799], [0.628, 0.945, 17.429], [4.95, 3.461, 19.306], [-0.386, 5.199, 18.526], [5.043, 6.95, 15.219], [1.703, 5.299, 16.342], [5.028, 0.916, 18.817], [3.245, 3.692, 14.577], [-0.266, 7.3, 15.512], [5.304, 2.826, 11.701]]}, "run_times": ["melt and quench of 2 cells with the learned potential PET-MAD, 64 runs (158 atoms): 3,193 to 6,081 s each on 4 vCPUs (AMD EPYC).", "r²SCAN relaxation, 125 runs (158 atoms): 126 to 1,366 s each on 16 vCPUs (AMD EPYC, Intel Xeon).", "HSE06 single point, 4 runs (158 atoms): 643 to 978 s each on 16 vCPUs (AMD EPYC, Intel Xeon)."]}